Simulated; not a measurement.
{"formula": "Ba2CaMoO6", "space_group": "C2/m", "property": "spin–orbit splittings at the band edges", "method": {"name": "r²SCAN with spin–orbit coupling", "program": "dft", "known_error": "In our tests on 11 semiconductors with no atom heavier than tellurium, r²SCAN's split-off energies were typically 5% under the measured ones (in Carrier and Wei, arXiv:cond-mat/0403409), while its gaps are usually too narrow, and its spin splittings have had only one test against measurement (Sakano et al., arXiv:1205.3005)."}, "notes": ["The bands, and so the gap, were made self-consistent with spin–orbit coupling, with no atom moved.", "The crystal has an inversion, which with time reversal keeps every level twofold, so no band's spins are split.", "Coordinates of k are in the reciprocal axes of the conventional cell.", "The remaining notes are on the crystal's structure and ground state.", "The gap in r²SCAN is typically 20 to 30% too narrow, by our tests."], "values": {"r²SCAN_gap_without_the_coupling_eV": 2.58, "r²SCAN_gap_with_the_coupling_eV": 2.57, "valence_top_at": "zone-boundary point k = (0.5, 0.5, −0.5)", "conduction_bottom_at": "zone-boundary point k = (1, 0, 0)", "valence_spin_splitting_meV": 0, "valence_spin_splitting_coefficient_α_eV_Å": 0, "conduction_spin_splitting_meV": 0, "conduction_spin_splitting_coefficient_α_eV_Å": 0}, "structure": {"cell": {"a": 10.265, "b": 5.923, "c": 5.954, "beta": 125.35}, "sites": [["Ba", "4i", 0.2498, 0, 0.7487], ["Ca", "2a", 0, 0, 0], ["Mo", "2d", 0, 0.5, 0.5], ["O", "4i", 0.2721, 0, 0.2339], ["O", "8j", 0.0197, 0.2708, 0.2925]], "relaxed_in": "r²SCAN", "starting_structure": "a calculated one from the Open Quantum Materials Database"}, "ground_state": {"method": "r²SCAN", "program": "dft", "energy_above_hull_meV_per_atom": 0, "magnetic_order": "none"}, "notes_on_the_results": {"notes": ["Without the coupling, neither edge is a threefold level that lies clear of the other bands, so no split-off energy is given.", "The remaining notes are on the crystal's structure and ground state.", "The crystal's relaxation began in space group P2_1/c with 20 atoms in the primitive cell, and ended within 0.03 Å of the higher symmetry of space group C2/m."]}, "run_times": {"this_property": ["r²SCAN+SOC single point with band energies (10 atoms, 4×4×4 k-mesh, with a search for the band edges over many further k-points): 18 s on 16 vCPUs (Intel Xeon)."]}}